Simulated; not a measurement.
{"formula": "MoO3", "space_group": "Pnma", "property": "orbital make-up of the electronic states", "method": {"name": "r²SCAN+rVV10, with Löwdin's projections of the states", "program": "our DFT code", "known_error": "In our tests on 61 crystals, our DFT code and VASP agreed within 0.05 eV on a centre and 1 point on a share nine times in ten, but another choice of orbitals often changes a share by 10 to 60% of itself, and typically moves a centre by 0.1 eV, or by 0.3 for an early metal's d and 0.7 for a metal's p."}, "notes": ["Our DFT code projects the states on free atoms' orbitals, made orthogonal by Löwdin's method, and our own script averages over energy, so counts and shares are approximate.", "A shell's centre is the mean energy of the middle 80% of its filled states, over all its element's atoms, and its marks are the means around their 10% and 90% points. Its count includes its share of the bonds, so a formally empty shell has one too.", "What a shell has below the lowest energy that is counted, as in the 2s bands of N, O and F, is left out, so its count can be short.", "Energies are from the valence-band top, and states are counted down to −12 eV. A shell may have gaps between its marks, so its centre is a mean and needn't be a level. Weight in a distant band can pull a mark far out, and the centre too.", "The shares of the highest filled and the lowest empty state are means over any states that are degenerate with them. Those within 0.3 eV can differ, since a flatter band nearby can outweigh that state.", "The rest of the states lies in shells that aren't named, such as most elements' outer s, or in no orbital, as between the atoms. Most metals' empty p shells aren't projected on, so their neighbours' counts and shares take in part of that weight.", "The remaining notes are on the crystal's structure and ground state.", "A real form can lie above another if it is made at high pressure or temperature. DFT can also misrank two forms, as r²SCAN puts rutile above anatase, and hcp Co above bcc.", "The gap in r²SCAN+rVV10 is typically 20 to 30% too narrow, by our tests."], "caution": "The crystal's structure or ground state is in some doubt; see the notes after the results.", "structure": {"cell": {"a": 13.766, "b": 3.677, "c": 3.907}, "sites": [["Mo", "4c", 0.105, 0.25, 0.0779], ["O", "4c", 0.0889, 0.25, 0.5205], ["O", "4c", 0.2256, 0.25, 0.0345], ["O", "4c", 0.4338, 0.25, 0.4999]], "relaxed_in": "r²SCAN+rVV10", "starting_structure": "a measured one from the Crystallography Open Database"}, "values": {"filled_shells": {"Mo 4d": {"electrons_per_atom": 3.4, "centre_eV": -4.17, "lower_mark_eV": -5.8, "upper_mark_eV": -2.3}, "O 2p": {"electrons_per_atom": 4.7, "centre_eV": -2.59, "lower_mark_eV": -5.3, "upper_mark_eV": -0.7}}, "shares_within_0.3_eV_of_the_valence_band_top_percent": {"O 2p": 98, "Mo 4d": 1, "the rest": 1}, "shares_within_0.3_eV_of_the_conduction_band_bottom_percent": {"Mo 4d": 67, "O 2p": 31, "the rest": 2}, "shares_of_the_highest_filled_state_percent": {"O 2p": 99, "the rest": 1}, "shares_of_the_lowest_empty_state_percent": {"Mo 4d": 67, "O 2p": 32, "the rest": 1}}, "ground_state": {"method": "r²SCAN+rVV10", "program": "our DFT code", "energy_above_hull_meV_per_atom": 24, "magnetic_order": "none"}, "notes_on_the_results": {"notes": ["The remaining notes are on the crystal's structure and ground state.", "The crystal lies 24 meV per atom above another structure of this formula, in space group P2_1/c."]}, "run_times": {"this_property": ["Our DFT code, r²SCAN+rVV10 single point with density of states (16 atoms, 147 k-points, 840-point k-mesh for the density of states): 24 s on 16 vCPUs (Intel Xeon)."]}}